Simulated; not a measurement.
{"formula": "MnPO3F·2H2O", "space_group": "P-1", "property": "band gap", "method": {"name": "HSE06, without phonons or spin–orbit coupling", "program": "dft", "known_error": "We have no test on such salts of divalent manganese, and in our tests on ten ionic halides without moments, to which it gave 4 to 6 eV, HSE06 was 1.1 to 2.6 eV narrower than the measured band gap."}, "notes": ["Whether the gap is direct is judged in the zone of the magnetic cell, which is twice as large as the crystal's primitive cell and folds its bands.", "Excitations within a partly filled d shell can absorb light far below this gap.", "The remaining notes are on the crystal's structure and ground state.", "r²SCAN+U+rVV10 can choose the wrong magnetic order, or give one to a crystal that really has none."], "values": {"band_gap_eV": 5.38, "gap_type": "direct", "least_direct_gap_eV": 5.38, "sizes_of_the_largest_moments_within_atomic_spheres_μB": {"Mn": 4.29}}, "structure": {"cell": {"a": 5.436, "b": 5.663, "c": 7.891, "alpha": 80.63, "beta": 75.77, "gamma": 71.15}, "sites": [["Mn", "2i", 0.0288, 0.2987, 0.1799], ["H", "2i", 0.2223, 0.5768, 0.4689], ["H", "2i", 0.2334, 0.8397, 0.4803], ["H", "2i", 0.2843, 0.6687, 0.185], ["H", "2i", 0.4691, 0.3926, 0.1965], ["P", "2i", 0.3524, 0.0859, 0.7992], ["O", "2i", 0.1967, 0.6947, 0.5536], ["O", "2i", 0.2057, 0.316, 0.8995], ["O", "2i", 0.2549, 0.86, 0.8679], ["O", "2i", 0.2855, 0.499, 0.2343], ["O", "2i", 0.3482, 0.9725, 0.2346], ["F", "2i", 0.2793, 0.1687, 0.6117]], "relaxed_in": "r²SCAN+U+rVV10 (U = 1.7 eV on Mn)", "starting_structure": "a calculated one from the Materials Project"}, "ground_state": {"method": "r²SCAN+U+rVV10", "program": "dft", "energy_above_hull_meV_per_atom": 10, "band_gap_eV": 4.2, "magnetic_order": "antiferromagnetic"}, "run_times": {"this_property": ["HSE06 single point with band energies (48 atoms, 18 k-points, bands at 6 k-points, spin-polarised): 90 s on 16 vCPUs (AMD EPYC)."]}}